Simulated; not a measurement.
{"formula": "La2MgPd4Ge3", "space_group": "P-4m2", "property": "orbital make-up of the electronic states", "method": {"name": "r²SCAN, with Löwdin's projections of the states", "program": "our DFT code", "known_error": "In our tests on 61 crystals, our DFT code and VASP agreed within 0.05 eV on a centre and 1 point on a share nine times in ten, but another choice of orbitals often changes a share by 10 to 60% of itself, and typically moves a centre by 0.1 eV, or by 0.3 for an early metal's d and 0.7 for a metal's p."}, "notes": ["Our DFT code projects the states on free atoms' orbitals, made orthogonal by Löwdin's method, and our own script averages over energy, so counts and shares are approximate.", "A shell's centre is the mean energy of the middle 80% of its filled states, over all its element's atoms, and its marks are the means around their 10% and 90% points. Its count includes its share of the bonds, so a formally empty shell has one too.", "Energies are from the Fermi level, and states are counted down to −12 eV, or −17 for La 5d, Ge 4s and Ge 4p. A shell may have gaps between its marks, so its centre is a mean and needn't be a level. Weight in a distant band can pull a mark far out, and the centre too.", "Densities of states are of both spins, and are converged to about 5%, except beside narrow peaks and in dips. Those at the Fermi level are averaged over about 0.1 eV, so beside a steep edge they take in its tail.", "The rest of the states lies in shells that aren't named, such as most elements' outer s, or in no orbital, as between the atoms. Most metals' empty p shells aren't projected on, so their neighbours' counts and shares take in part of that weight.", "The d shell of La is wide enough to take in part of the neighbours' states, so its weight in the filled states and at the Fermi level can be too high.", "The f shell of La is empty in the free atom, so its count is mixed in from other states, and its weight in the filled states and at the Fermi level depends much on the projection."], "values": {"filled_shells": {"La 5d": {"electrons_per_atom": 2.1, "centre_eV": -2.35, "lower_mark_eV": -6.9, "upper_mark_eV": -0.3}, "La 4f": {"electrons_per_atom": 0.2, "centre_eV": -1.94, "lower_mark_eV": -4.8, "upper_mark_eV": -0.2}, "Pd 4d": {"electrons_per_atom": 9.3, "centre_eV": -3.52, "lower_mark_eV": -4.7, "upper_mark_eV": -2.1}, "Ge 4s": {"electrons_per_atom": 1.4, "centre_eV": -8.84, "lower_mark_eV": -9.7, "upper_mark_eV": -3.5}, "Ge 4p": {"electrons_per_atom": 3.0, "centre_eV": -2.93, "lower_mark_eV": -5.1, "upper_mark_eV": -0.4}}, "states_at_the_fermi_level_per_eV_per_atom": 0.45, "mean_states_per_eV_per_atom_in_ranges_from_the_fermi_level": {"−1.5 to 0 eV": 0.54, "−0.3 to 0 eV": 0.52, "0 to 0.3 eV": 0.63, "0 to 1.5 eV": 0.45}, "shares_at_the_fermi_level_percent": {"Ge 4p": 32, "La 5d": 29, "Pd 4d": 22, "La 4f": 3, "Ge 4s": 2, "the rest": 12}, "states_at_the_fermi_level_per_eV_per_atom_of_its_element": {"La 5d": 0.65, "La 4f": 0.075, "Pd 4d": 0.25, "Ge 4s": 0.025, "Ge 4p": 0.49}}, "structure": {"cell": {"a": 4.349, "c": 10.439}, "sites": [["La", "2g", 0, 0.5, 0.2573], ["Mg", "1a", 0, 0, 0], ["Pd", "1c", 0.5, 0.5, 0.5], ["Pd", "1d", 0, 0, 0.5], ["Pd", "2g", 0, 0.5, 0.8654], ["Ge", "1b", 0.5, 0.5, 0], ["Ge", "2g", 0, 0.5, 0.6275]], "relaxed_in": "r²SCAN", "starting_structure": "a calculated one from the Alexandria database"}, "ground_state": {"method": "r²SCAN", "program": "our DFT code", "energy_above_hull_meV_per_atom": 33, "magnetic_order": "none"}, "notes_on_the_results": {"notes": ["Within 1.5 eV of the Fermi level the density of states, per eV and atom and averaged over about 0.1 eV, is highest (0.79) at −0.60 eV. It stays above half of that from −1.23 to +0.68 eV. Within 1.5 eV of the Fermi level it is lowest (0.29) at the upper end of that range."]}, "run_times": {"this_property": ["Our DFT code, r²SCAN single point with density of states (10 atoms, 256 k-points, 1,575-point k-mesh for the density of states): 30 s on 16 vCPUs (AMD EPYC)."]}}